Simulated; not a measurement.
{"formula": "Ag2Te", "space_group": "P2_1/c", "property": "relaxed structure and ground state", "method": {"name": "revPBE", "program": "dft", "in_general": "The crystal is relaxed with density functional theory in a plane-wave PAW code, using revPBE, a GGA functional, with spin. DFT starts from a learned potential's guess (PET-MAD or PET-OMat) where that lies near the starting structure, and from the starting structure too where the guess goes far. A few collinear magnetic orders are tried wherever a moment survives, and the relaxation keeps the starting symmetry unless such an order lowers it. All this is at 0 K, for perfectly ordered crystals, without zero-point energy, spin–orbit coupling, a Hubbard U or long-range dispersion forces."}, "values": {"volume_Å3_per_atom": 24.32, "density_g_per_cm3": 7.81, "formation_energy_eV_per_atom": -0.068, "band_gap_eV": 0.0, "magnetic_order": "none"}, "structure": {"cell": {"a": 8.108, "b": 4.593, "c": 9.215, "beta": 121.72}, "sites": [["Ag", "4e", 0.032, 0.1226, 0.1577], ["Ag", "4e", 0.3369, 0.6435, 0.346], ["Te", "4e", 0.2708, 0.149, 0.5282]], "relaxed_in": "revPBE", "starting_structure": "a measured one from the Crystallography Open Database", "before_relaxation": {"space_group": "P2_1/c", "cell": {"a": 8.058, "b": 4.468, "c": 8.977, "beta": 123.03}, "sites": [["Ag", "4e", 0.0188, 0.1507, 0.1478], ["Ag", "4e", 0.3327, 0.6617, 0.337], ["Te", "4e", 0.2718, 0.1584, 0.5293]]}}, "measured": ["Measured at 295 K: a = 8.058 Å, b = 4.468 Å, c = 8.977 Å and β = 123.03° (Acta Crystallographica C, 1993; COD 2001429). The relaxed volume is 7.7% larger. In the measured cell, the relaxed fractional coordinates put every atom within 0.16 Å of its measured place."], "notes_on_the_results": {"notes": ["Relaxed Ag₂Te: space group P2_1/c, 12 atoms in the primitive cell, 24.32 Å³ per atom, 7.81 g/cm³", "Neighbours: Ag1 has 6 Ag at 2.90 to 3.21 Å and 4 Te at 2.91 to 3.22 Å. Ag2 has 4 Te at 2.91 to 3.07 Å and 4 Ag at 2.97 to 3.21 Å. Te has 8 Ag at 2.91 to 3.22 Å.", "Formation energy: −0.068 eV per atom, from fcc Ag (space group Fm-3m) and trigonal Te (space group P3_121).", "Magnetism: no moments. No lower state came from starting with parallel spins.", "Band gap (revPBE): none, as the valence and conduction bands overlap, by at least 0.10 eV. The density of states at the Fermi level, averaged over about 0.1 eV, is 0.04 per eV per atom."]}, "run_times": {"this_calculation": ["revPBE single point, 4 runs (12 atoms): from 8 s (120 k-points, light settings) to 36 s (120 k-points, spin-polarised, light settings) on 4 vCPUs (AMD EPYC), summing to 82 s.", "revPBE single point (12 atoms, 324 k-points): 10 s on 16 vCPUs (AMD EPYC).", "revPBE relaxation (12 atoms, 140 k-points, 6 steps): 42 s on 16 vCPUs (AMD EPYC).", "revPBE single point with band energies (12 atoms, 144 k-points, bands at 236 k-points): 32 s on 16 vCPUs (Intel Xeon).", "revPBE single point with band energies, 2 runs (12 atoms, 144 k-points): 16 s (bands at 20 k-points) and 19 s (bands at 23 k-points) on 4 vCPUs (AMD EPYC).", "Together these used 30 vCPU-minutes."]}}